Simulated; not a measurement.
{"kind": "a ferroelectric domain wall's energy and its barrier to moving", "material": "LiI", "phase": "wurtzite (P6₃mc), whose non-polar parent has flat hexagonal layers. That phase is assumed, and needn't be the stable one, nor switch in practice", "condition": "on its own relaxed lattice", "wall": "180° wall on (21-30), an IDB* with a kink every 2½ cells, whose step moves those kinks", "method": "Plane-wave PAW DFT at 0 K, with no applied field and no zero-point energy, in our DFT code, whose builds are named with the runs below. The main method is r²SCAN+rVV10, on whose forces the structures were relaxed. The periodic cell has 108 sites and two walls, and is 40 Å long. Its first two vectors are the single domain's, and its third was free. The two domains were joined at a plane and relaxed, from 3 starts. The learned potential PET-MAD then relaxed 15 shaken or shifted copies of one wall, and DFT tried 1 of the other forms that it found. The step is a climbing elastic band of 7 images, on which one wall moves by 1.47 Å to its next like place, everywhere at once. PET-MAD relaxed 4 starting paths, and DFT 1 of them, with steps that the potential proposed. All that was done again in r²SCAN and PBEsol, each from its own relaxed crystal. The values in LDA and HSE06 are single points on the main method's structures, stretched to each one's own lattice, which tend to agree better than separate relaxations would. Our DFT code's energies are on a 3×2×1 k-mesh through Γ, where the relaxations had it shifted, at a cutoff of 390 eV (300 in HSE06). Its search for lower electronic states was on for each of those points, which were closed shells, without spin. A real wall moves far more easily, by small nuclei and with the help of heat.", "numerical_checks": "In a few early wurtzites and PbTiO₃, VASP's wall energies and barriers on the same structures lay within 3% of these. In 19 walls a search three times as wide changed no energy by over 0.1%, and lowered no barrier by over 3.4 mJ/m² (7%). In short cells of 17 wurtzites and PbTiO₃ the RPA's wall energies lay 3 to 14% over r²SCAN's, and its barriers within 9%. In AgI, CuI and CuBr its energies were 25 to 290% higher, and its barriers up to 41%. In nine fluorites its energies lay within 3%, but for the Pbca wall's, which were about 10 mJ/m² (35 to 71%) lower, and its barriers were up to 54% higher. In longer cells GaN's values moved by under 1%, and the energy and barrier of PbTiO₃'s 90° wall by 1.5 and 11%.", "series": ["Domain walls in LiI, on its own relaxed lattice, changing the wall", "The 180° wall on (21-30), an IDB* with a kink every 2½ cells, whose step moves those kinks, in bulk LiI that is strained across its polar axis, changing the biaxial strain", "The 180° wall on (21-30), an IDB* with a kink every 2½ cells, whose step moves those kinks, in crystals of the wurtzite family on their own lattices, changing the crystal"], "lab_check": "No measured barrier or binding energy was found, nor any directly measured wall energy, so those are unchecked. The main method met five of six marks on walls' structure and gap, which were set beforehand. At GaN's (10-10) wall one domain's Ga layers lie 7.5 pm along c from the other's N layers, against a measured 8 ± 1 (7% less), and the wall expands by 4.7 pm, against 0 ± 4, which is the miss (1.7% of the planes' spacing; Labat et al., doi:10.1021/acsnano.5b03857). That plane is lower than (11-20), as is seen. The gap there is unchanged within 0.4%, where luminescence suggests a fall of 0.55% (arXiv:1607.04036). That met its mark only barely, so small changes of a gap shouldn't be trusted. In GaN with 31% Sc, the steps between facing columns are 2% larger for the metals, and 15% smaller for N, than those imaged in a film that its authors modelled at that share (arXiv:2312.08645).", "wall_energy_mJ_per_m2": {"r²SCAN+rVV10": 32.0, "r²SCAN": 26.4, "PBEsol": 26.2, "LDA": 33.6, "HSE06": 24.2}, "barrier_to_one_step_mJ_per_m2": {"r²SCAN+rVV10": 21.2, "r²SCAN": 19.3, "PBEsol": 19.8, "LDA": 23.3, "HSE06": 18.4}, "agreement": "The methods agree on the sign of the wall's energy, and span 28% of the largest value. The methods agree on the sign of the barrier, and span 21% of the largest value.", "frame": "The wall lies in the xy plane, with the domain A above it and B below, and a step moves it upwards, so that B grows. From the non-polar parent, A's cations are shifted against its anions towards +x, and B's towards −x, and at a 90° wall both towards +z as well. A row is a line of atoms along x.", "in_r²SCAN+rVV10": {"single_domain": {"lattice_Å": {"a": 4.503, "c": 7.313}, "change_of_polarisation_as_the_wall_passes_by_Berry_phases_µC_per_cm2": 44.7}, "expansion_across_the_wall_pm": 7, "offset_of_A's_cation_lattice_from_B's_along_x_and_y_pm": [151, -1], "rows_across_the_wall": {"columns": "element, height above the wall (Å), shift along x (Å) from the middle of its three anions in the basal plane and the two along c", "rows": ["Li -8.4 -0.900", "Li -7.9 -0.900", "Li -6.9 -0.899", "Li -6.4 -0.904", "Li -5.4 -0.902", "Li -4.9 -0.905", "Li -3.9 -0.891", "Li -3.4 -0.893", "Li -2.5 -0.884", "Li -2.0 -0.849", "Li -1.0 -0.834", "Li -0.5 -0.838", "Li 0.5 0.838", "Li 1.0 0.834", "Li 2.0 0.849", "Li 2.5 0.884", "Li 3.4 0.894", "Li 3.9 0.891", "Li 4.9 0.905", "Li 5.4 0.902", "Li 6.4 0.904", "Li 6.9 0.899", "Li 7.9 0.900", "Li 8.4 0.900"]}, "bonds_and_charges": {"about": "An ion's neighbours are the counter-ions within 1.27 times the mean of its three shortest bonds.", "in_a_domain": {"Li": {"ions_by_number_of_neighbours": {"4": 2}, "shortest_mean_longest_bond_Å": [2.749, 2.752, 2.755], "least_and_most_Bader_charge": [0.89, 0.89]}, "I": {"least_and_most_Bader_charge": [-0.89, -0.89]}}, "within_2.9_Å_of_the_wall": {"Li": {"ions_by_number_of_neighbours": {"4": 8}, "shortest_mean_longest_bond_Å": [2.733, 2.753, 2.778], "least_and_most_Bader_charge": [0.89, 0.89]}, "I": {"least_and_most_Bader_charge": [-0.89, -0.89]}}, "the_same_at_the_top_of_the_step": {"Li": {"ions_by_number_of_neighbours": {"3": 1, "4": 7}, "shortest_mean_longest_bond_Å": [2.697, 2.747, 2.811], "least_and_most_Bader_charge": [0.89, 0.9]}, "I": {"least_and_most_Bader_charge": [-0.9, -0.89]}}}, "step": {"wall's_area_in_the_cell_Å2": 87.1, "images'_energies_meV": [0, 51, 115, 77, 40, 77, 115, 51, 0], "share_of_the_step's_dipole_by_formal_charges": [0.0, 0.1, 0.28, 0.41, 0.5, 0.59, 0.72, 0.9, 1.0], "furthest_move": "Li, by 1.49 Å", "order": "The cell's 2 moving rows go one after another.", "field_that_would_tilt_every_image_below_the_start_to_first_order_MV_per_cm": 15.0}}, "in_r²SCAN": {"lattice_Å": {"a": 4.545, "c": 7.374}, "change_of_polarisation_as_the_wall_passes_by_Berry_phases_µC_per_cm2": 43.9}, "in_PBEsol": {"lattice_Å": {"a": 4.495, "c": 7.26}, "change_of_polarisation_as_the_wall_passes_by_Berry_phases_µC_per_cm2": 44.6}, "band_edges": {"about": "On the k-mesh, with the potentials lined up in the middles of the domains.", "r²SCAN+rVV10": {"gap_of_a_single_domain_eV": 5.036, "gap_of_the_cell_with_walls_eV": 5.004, "shifts_of_its_valence_and_conduction_edges_eV": [0.04, 0.01]}, "HSE06": {"gap_of_a_single_domain_eV": 5.411, "gap_of_the_cell_with_walls_eV": 5.382, "shifts_of_its_valence_and_conduction_edges_eV": [0.04, 0.01]}}, "structure_in_r²SCAN+rVV10": {"about": "The atoms within 5.5 Å of the plane where the domains were joined, in Å.", "cell": [[7.313, 0.0, 0.0], [0.0, 11.914, 0.0], [0.0, 4.239, 39.936]], "atoms": ["Li -0.765 7.676 -5.439", "I 3.792 7.655 -5.440", "Li 2.887 10.206 -4.955", "I 0.132 10.226 -4.925", "Li -0.754 3.428 -3.954", "I 3.803 3.404 -3.985", "Li 2.900 5.944 -3.474", "I 0.145 5.977 -3.475", "Li -0.755 11.085 -2.455", "I 3.799 11.044 -2.500", "Li 2.882 1.675 -2.073", "I 0.110 1.727 -1.979", "Li -0.765 6.867 -1.046", "I 3.771 6.780 -1.008", "Li 2.888 9.328 -0.565", "I 0.114 9.393 -0.480", "Li 0.743 2.584 0.568", "I 3.518 2.519 0.483", "Li 4.396 5.046 1.048", "I -0.140 5.133 1.009", "Li 0.749 10.238 2.076", "I 3.521 10.185 1.983", "Li 4.387 0.827 2.458", "I -0.168 0.868 2.503", "Li 0.731 5.968 3.475", "I 3.487 5.935 3.476", "Li 4.386 8.485 3.959", "I -0.171 8.509 3.988", "Li 0.744 1.705 4.959", "I 3.499 1.686 4.928", "Li 4.396 4.236 5.440", "I -0.161 4.257 5.440"]}, "run_times": ["r²SCAN+rVV10 relaxation of the unit cell in our DFT code, with starts or steps proposed by the learned potential PET-MAD, and its Berry phases (4 atoms): 27 s on 8 vCPUs (AMD EPYC).", "r²SCAN+rVV10 relaxations and elastic bands of a clean wall in our DFT code, with starts or steps proposed by the learned potential PET-MAD (108 atoms): 2,726 s on 16 vCPUs (Intel Xeon Platinum 8259CL).", "r²SCAN+rVV10 single points in our DFT code, with a search for lower electronic states (108 atoms): 291 s on 16 vCPUs (Intel Xeon).", "LDA relaxation of the unit cell in our DFT code, with starts or steps proposed by the learned potential PET-MAD, and its Berry phases (4 atoms): 56 s on 8 vCPUs (Intel Xeon).", "LDA single points in our DFT code, with a search for lower electronic states (108 atoms): 164 s on 16 vCPUs (AMD EPYC 9755).", "HSE06 relaxation of the unit cell in our DFT code, with starts or steps proposed by the learned potential PET-MAD (4 atoms): 31 s on 8 vCPUs (AMD EPYC).", "HSE06 single points in our DFT code, with a search for lower electronic states (108 atoms): 1,176 s on 16 vCPUs (AMD EPYC).", "r²SCAN relaxation of the unit cell in our DFT code, with starts or steps proposed by the learned potential PET-MAD, and its Berry phases (4 atoms): 21 s on 8 vCPUs (AMD EPYC).", "r²SCAN relaxations and elastic bands of a clean wall in our DFT code, with starts or steps proposed by the learned potential PET-MAD (108 atoms): 1,229 s on 16 vCPUs (Intel Xeon 6975P-C).", "r²SCAN single points in our DFT code, with a search for lower electronic states (108 atoms): 96 s on 16 vCPUs (AMD EPYC).", "PBEsol relaxation of the unit cell in our DFT code, with starts or steps proposed by the learned potential PET-MAD, and its Berry phases (4 atoms): 49 s on 8 vCPUs (Intel Xeon).", "PBEsol relaxations and elastic bands of a clean wall in our DFT code, with starts or steps proposed by the learned potential PET-MAD (108 atoms): 1,327 s on 16 vCPUs (AMD EPYC).", "PBEsol single points in our DFT code, with a search for lower electronic states (108 atoms): 156 s on 16 vCPUs (AMD EPYC 9755)."]}